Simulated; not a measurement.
{"formula": "Pb4V2O4(Se2O5)(SeO3)4", "space_group": "Fdd2", "property": "the band gap as a Kohn–Sham gap plus an explicit derivative discontinuity", "method": {"name": "the GLLB-SC potential, starting from the crystal as relaxed in r²SCAN", "program": "GPAW 26.7.0", "run_in": "GLLB-SC", "in_general": "Kuisma and colleagues' potential (2010) models exact exchange, and jumps when an electron is added. It runs self-consistently on the ground state's structure, in any antiferromagnetic order, without spin–orbit coupling. Against measured gaps (Tran and Blaha's list, 2017), at measured cells, ours err by 0.35 eV without bias for 29 common s–p semiconductors. They average 0.8 eV too high for 19 wide-gap insulators, and 0.9 too low for four copper(I) compounds. GPAW gives the levels and the discontinuity, and our own scripts find the band edges. Any check in JDFTx uses pseudopotentials from an atomic solver of our own, since it can't read GPAW's files."}, "structure": {"cell": {"a": 12.318, "b": 25.007, "c": 13.1}, "sites": [["Pb", "16b", 0.1047, 0.2106, 0], ["Pb", "16b", 0.1172, 0.1306, 0.7175], ["V", "16b", 0.11, 0.1324, 0.2564], ["Se", "16b", 0.0972, 0.0599, 0.9587], ["Se", "16b", 0.1075, 0.4495, 0.7252], ["Se", "16b", 0.1188, 0.0292, 0.5074], ["O", "8a", 0, 0, 0.4443], ["O", "16b", 0.0146, 0.4268, 0.5337], ["O", "16b", 0.0281, 0.404, 0.7908], ["O", "16b", 0.0458, 0.208, 0.5627], ["O", "16b", 0.046, 0.0582, 0.8387], ["O", "16b", 0.0598, 0.0564, 0.6112], ["O", "16b", 0.0636, 0.1671, 0.1602], ["O", "16b", 0.0692, 0.2251, 0.8038], ["O", "16b", 0.0723, 0.1563, 0.3949], ["O", "16b", 0.0737, 0.3296, 0.4644], ["O", "16b", 0.0858, 0.3698, 0.205]], "relaxed_in": "r²SCAN", "starting_structure": "a measured one from the Crystallography Open Database"}, "values": {"band_gap_in_GLLB-SC_in_eV": 3.43, "excess_of_the_least_direct_gap_over_the_band_gap_in_GLLB-SC_in_eV": 0}, "notes_on_the_results": {"notes": ["Band gap in GLLB-SC, by GPAW, on the structure that r²SCAN gave: 3.43 eV, direct, at Γ.", "The Kohn–Sham levels lie 2.69 eV apart, and the derivative discontinuity raises the empty ones by 0.74 eV.", "Band gap in r²SCAN itself, by our DFT code in the ground state: 2.55 eV, indirect, from Γ to a point near k = (0.6, 0, 0). Here k is in the reciprocal axes of the conventional cell."]}, "run_times": {"this_calculation": ["GPAW, GLLB-SC ground state and band-edge search (66 atoms, 9 k-points): 3.7 h on 16 vCPUs (AMD EPYC)."]}}